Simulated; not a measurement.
{"formula": "Sc3CBi", "space_group": "Cmmm", "property": "magnetic ground state among collinear orders", "method": {"name": "r²SCAN", "program": "dft", "known_error": "On metals with no moment on V to Ni or in an f shell in our tests, it told rightly whether a magnet has a net moment or is an antiferromagnet in 4 of 7, gave moments to 7 of 18 that have no magnetic order, and made weak magnets' moments several times too large. Its competing phases and elements may have used any of our builds. Put on one zero, their energies agreed within 0.13 meV per atom in nine of ten, but about one magnetic run in fifty ended in another state."}, "notes": ["The moments are spins alone, and a site's is that within a sphere whose radius is about 0.4 of its atom's shortest bond.", "A label such as Sc2 counts that element's sites, in the structure's order.", "The values with spin–orbit coupling rest on a further run, with no atom moved and the spins started along c. All the others leave it out.", "The polarisation is averaged over about 0.1 eV."], "caution": "Some of these results are doubtful; see the notes after them.", "values": {"magnetic_order": "ferromagnetic", "kind_of_order_is_decided_in_this_method": false, "net_moment_μB_per_formula_unit": 0.23, "magnetisation_T": 0.028, "site_moments_μB": {"Sc2": 0.09}, "spin_polarisation_at_fermi_level_percent": 5, "with_spin_orbit": {"net_spin_moment_μB_per_formula_unit": 0.27}, "without_it_on_the_same_k_points": {"net_spin_moment_μB_per_formula_unit": 0.27}, "list_of_orders": [{"order": "no moments", "energy_meV_per_magnetic_atom": -0.2}, {"order": "parallel spins", "energy_meV_per_magnetic_atom": 0}]}, "structure": {"cell": {"a": 6.383, "b": 13.601, "c": 4.497}, "sites": [["Sc", "4e", 0.25, 0.25, 0], ["Sc", "4g", 0.2315, 0, 0], ["Sc", "4j", 0, 0.1288, 0.5], ["C", "4i", 0, 0.1295, 0], ["Bi", "4j", 0, 0.3652, 0.5]], "relaxed_in": "r²SCAN", "starting_structure": "a calculated one from the Alexandria database"}, "ground_state": {"method": "r²SCAN", "program": "dft", "energy_above_hull_meV_per_atom": 0}, "notes_on_the_results": {"notes": ["By their coarse meshes of k-points, the list's energies can be several meV off.", "The magnetic order is undecided, since the lowest states are too close to rank with confidence. The values are for one of them. DFT often gives a metal weak moments that the real one lacks, so this one's may not be real.", "No state is clearly lower than this one, of those found from seven collinear starts. The list's distances and energies, per magnetic atom, are from rougher runs with fewer k-points, on the structure relaxed from parallel spins. With the two compared states relaxed and with the full k-points, the best other state lies 0.7 meV per magnetic atom higher. One rougher run, whose opposed spins are slight within the atomic spheres, ended 1.3 meV per magnetic atom below parallel spins, and isn't counted among the other states. The atoms that count as magnetic here are 1/3 of the Sc."]}}